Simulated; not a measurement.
{"formula": "Ni2HfGa", "space_group": "Fm-3m", "property": "relaxed structure and ground state", "method": {"name": "revPBE+D3", "program": "dft", "in_general": "The crystal is relaxed with density functional theory in a plane-wave PAW code, using revPBE+D3, with spin. That is revPBE, a GGA functional, with the D3(BJ) correction for dispersion forces. DFT starts from a learned potential's guess (PET-MAD or PET-OMat) where that lies near the starting structure, and from the starting structure too where the guess goes far. A few collinear magnetic orders are tried wherever a moment survives, and the relaxation keeps the starting symmetry unless such an order lowers it. All this is at 0 K, for perfectly ordered crystals, without zero-point energy, spin–orbit coupling or a Hubbard U."}, "structure": {"cell": {"a": 6.001}, "sites": [["Ni", "8c", 0.25, 0.25, 0.25], ["Hf", "4a", 0, 0, 0], ["Ga", "4b", 0.5, 0.5, 0.5]], "relaxed_in": "revPBE+D3", "starting_structure": "a measured one from the Crystallography Open Database", "before_relaxation": {"space_group": "Fm-3m", "cell": {"a": 6.045}, "sites": [["Ni", "8c", 0.25, 0.25, 0.25], ["Hf", "4a", 0, 0, 0], ["Ga", "4b", 0.5, 0.5, 0.5]]}}, "values": {"volume_Å3_per_atom": 13.51, "density_g_per_cm3": 11.23, "formation_energy_eV_per_atom": -0.592, "band_gap_eV": 0.0, "magnetic_order": "none"}, "measured": ["Measured at an unlisted temperature: a = 6.045 Å (Materials Letters 1, 90, 1983; COD 1523077). The relaxed volume is 2.2% smaller."], "notes_on_the_results": {"notes": ["Relaxed Ni₂HfGa: space group Fm-3m, 4 atoms in the primitive cell, 13.51 Å³ per atom, 11.23 g/cm³", "Neighbours: Ni has 4 Ga at 2.60 Å, 4 Hf at 2.60 Å and 6 Ni at 3.00 Å. Hf has 8 Ni at 2.60 Å and 6 Ga at 3.00 Å. Ga has 8 Ni at 2.60 Å and 6 Hf at 3.00 Å.", "Formation energy: −0.592 eV per atom, from ferromagnetic fcc Ni (space group Fm-3m), hcp Hf (space group P6_3/mmc) and α-Ga (space group Cmce).", "Magnetism: no moments. No lower state came from starting with parallel or opposed spins.", "Band gap (revPBE+D3): none, so it is a metal. The density of states at the Fermi level, averaged over about 0.1 eV, is 0.72 per eV per atom."]}, "run_times": {"this_calculation": ["revPBE+D3 single point, 16 runs: from 4 s (4 atoms, 9×9×9 k-mesh, spin-polarised, light settings) to 19 s (8 atoms, 432 k-points, spin-polarised, light settings) on 4 vCPUs, summing to 2.4 min.", "revPBE+D3 relaxation, 2 runs (4 atoms): 7 s (9×9×9 k-mesh, 5 steps) and 28 s (16×16×16 k-mesh, 4 steps) on 4 vCPUs.", "revPBE+D3 single point with band energies (4 atoms, 9×9×9 k-mesh, bands at 145 k-points): 8 s on 4 vCPUs (Intel Xeon).", "s-dftd3, D3 dispersion energies at several volumes (4 atoms): 1 s on 4 vCPUs (AMD EPYC).", "Together these used 12 vCPU-minutes."]}}